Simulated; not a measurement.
{"formula": "LuMg2", "space_group": "P6_3/mmc", "property": "orbital make-up of the electronic states", "method": {"name": "r²SCAN, with Löwdin's projections of the states", "program": "our DFT code", "known_error": "In our tests on 61 crystals, our DFT code and VASP agreed within 0.05 eV on a centre and 1 point on a share nine times in ten, but another choice of orbitals often changes a share by 10 to 60% of itself, and typically moves a centre by 0.1 eV, or by 0.3 for an early metal's d and 0.7 for a metal's p."}, "notes": ["Our DFT code projects the states on free atoms' orbitals, made orthogonal by Löwdin's method, and our own script averages over energy, so counts and shares are approximate.", "A shell's centre is the mean energy of the middle 80% of its filled states, over all its element's atoms, and its marks are the means around their 10% and 90% points. Its count includes its share of the bonds, so a formally empty shell has one too.", "Energies are from the Fermi level, and states are counted down to −12 eV, or −17 for Lu 5d. A shell may have gaps between its marks, so its centre is a mean and needn't be a level. Weight in a distant band can pull a mark far out, and the centre too.", "Densities of states are of both spins, and are converged to about 5%, except beside narrow peaks and in dips. Those at the Fermi level are averaged over about 0.1 eV, so beside a steep edge they take in its tail.", "The rest of the states lies in shells that aren't named, such as most elements' outer s, or in no orbital, as between the atoms. Most metals' empty p shells aren't projected on, so their neighbours' counts and shares take in part of that weight.", "The d shell of Lu is wide enough to take in part of the neighbours' states, so its weight in the filled states and at the Fermi level can be too high.", "r²SCAN puts Lu's filled 4f levels too high, so their centre is too shallow.", "These states are calculated without spin–orbit coupling, which would split Lu 4f."], "structure": {"cell": {"a": 5.947, "c": 9.685}, "sites": [["Lu", "4f", "1/3", "2/3", 0.0628], ["Mg", "2a", 0, 0, 0], ["Mg", "6h", 0.829, 0.658, 0.25]], "relaxed_in": "r²SCAN", "starting_structure": "a calculated one from the Open Quantum Materials Database"}, "values": {"filled_shells": {"Lu 5d": {"electrons_per_atom": 2.4, "centre_eV": -1.34, "lower_mark_eV": -3.6, "upper_mark_eV": -0.2}, "Lu 4f": {"electrons_per_atom": 14.0, "centre_eV": -5.61, "lower_mark_eV": -5.6, "upper_mark_eV": -5.6}}, "states_at_the_fermi_level_per_eV_per_atom": 0.76, "mean_states_per_eV_per_atom_in_ranges_from_the_fermi_level": {"−1.5 to 0 eV": 0.62, "−0.3 to 0 eV": 0.76, "0 to 0.3 eV": 0.87, "0 to 1.5 eV": 0.68}, "shares_at_the_fermi_level_percent": {"Lu 5d": 64, "the rest": 36}, "states_at_the_fermi_level_per_eV_per_atom_of_its_element": {"Lu 5d": 1.46, "Lu 4f": 0.001}}, "ground_state": {"method": "r²SCAN", "program": "our DFT code", "energy_above_hull_meV_per_atom": 0, "magnetic_order": "none"}, "notes_on_the_results": {"notes": ["Within 1.5 eV of the Fermi level the density of states, per eV and atom and averaged over about 0.1 eV, is highest (1.02) at +0.65 eV. It stays above half of that from −0.88 to +0.97 eV. Within 1.5 eV of the Fermi level it is lowest (0.17) at +1.40 eV."]}, "run_times": {"this_property": ["Our DFT code, r²SCAN single point with density of states (12 atoms, 196 k-points, 1,183-point k-mesh for the density of states): 20 s on 16 vCPUs (AMD EPYC)."]}}